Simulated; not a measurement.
{"material": "amorphous Ho₀.₇Ta₀.₃O₁.₈ on 4H-SiC", "family": "amorphous insulators on GaN and silicon carbide", "design": {"channel": "4H-SiC", "host": "Ho", "guest": "Ta", "share": 0.3, "nitrogen": 0}, "what": "one periodic stack of amorphous Ho₀.₇Ta₀.₃O₁.₈ and 4H-SiC(0001), with two interfaces", "formula": "Ho21Ta9C120H24O66Si120", "method": "Quenched from the melt with the learned potential PET-MAD, and partly relaxed in r²SCAN (our DFT code) with the channel's inner planes held. The barriers use this stack's line-up, HSE06 edges for the channel, and dielectric-dependent PBE0 edges for the vibrating glass. The channel is two mirrored halves, whose backs are capped with hydrogen and face each other across a gap.", "check_against_measurements": {"summary": "Barriers for holes were compared with 18 photoemission values from three groups, mostly of simple oxides on GaN. A change of insulator within one group's values was 0.63 eV off, against 1.03 eV for predicting no change, but among the metal oxides alone it was hardly better than predicting no change. Barriers for electrons failed the same check (1.6 eV off, no better than no change), and oxynitrides, the interface's own dipole and the other properties are unchecked.", "properties": {"barrier for holes": {"bar": "missed, with an error in a change of 0.63 eV, where 0.5 was allowed and predicting no change gives 1.03", "least_change_taken_as_resolved": "0.65 eV"}}, "failed": {"barrier for electrons": "an error in a change of 1.63 eV, against a bar of 0.50 and 1.60 for predicting no change"}}, "known_limit": "Against 12 measured cases on GaN and SiC, ten of this method's conduction edges were within about 0.8 eV, as often high as low. MgO's was about 3 eV too low, and that of an oxide of Al and Ti 1.5 eV too high. So a change in the barrier for electrons between insulators was no better than predicting none. Where our DFT code holds a lanthanide's 4f shell in the core, it uses pslibrary's PAW files with an added f projector. That projector was set by agreement with VASP, so a repeat in VASP isn't wholly independent.", "caveats": ["The learned potential treated Ho as Y. DFT has Ho with its 4f shell in the core, so the edges leave out any 4f levels.", "By our own rule, a cell is partly crystallised if its cations' strongest Bragg peak is over half a perfect crystal's. Glassy ones have 0.15 to 0.4 of it, and some lie between.", "The hybrid's gaps of these glasses can miss those of real films by about 2 eV either way. Silica's is 9.9 eV against a measured 8.9 (Afanas'ev and Stesmans, 2000), and MgO's barriers on GaN are 2.3 eV for holes and 0.1 for electrons, against a measured 1.2 and 2.8 (Supardan and colleagues, 2019)."], "quench_ps": 13.8, "partly_crystallised": false, "strongest_bragg_peak_of_the_cations": 0.307, "barriers_ev": {"electrons": 0.537, "holes": 2.373}, "r2scan_gap_at_one_k_point_ev": 2.656, "largest_force_left_ev_angstrom": 0.543, "structure_from_learned_potential": {"lattice_angstrom": [[9.228, 5.328, 0.0], [-9.228, 5.328, 0.0], [0.0, 0.0, 44.31]], "sites_fractional": [["Si", 0.9997, 0.4988, 0.6176], ["Si", 0.1634, 0.8355, 0.6202], ["Si", 0.9962, 0.0005, 0.6191], ["Si", 0.1681, 0.3364, 0.6198], ["Si", 0.3326, 0.6705, 0.617], ["Si", 0.3324, 0.1703, 0.6191], ["Si", 0.5021, 0.5081, 0.6179], ["Si", 0.6611, 0.8362, 0.6177], ["Si", 0.5021, 0.0054, 0.6194], ["Si", 0.664, 0.3348, 0.6192], ["Si", 0.8328, 0.6702, 0.6176], ["Si", 0.8313, 0.1711, 0.6182], ["C", 0.1648, 0.6698, 0.6046], ["C", 0.3324, 0.0019, 0.606], ["C", 0.1649, 0.1676, 0.6052], ["C", 0.3326, 0.5029, 0.6043], ["C", 0.4971, 0.8379, 0.6037], ["C", 0.499, 0.3367, 0.6047], ["C", 0.6676, 0.672, 0.6035], ["C", 0.8315, 0.0032, 0.6048], ["C", 0.6656, 0.1703, 0.604], ["C", 0.8317, 0.5009, 0.6048], ["C", 0.9999, 0.8365, 0.6042], ["C", 0.0007, 0.3335, 0.604], ["Si", 0.1662, 0.6675, 0.5618], ["Si", 0.333, 0.0001, 0.5624], ["Si", 0.1662, 0.1667, 0.5622], ["Si", 0.3329, 0.5001, 0.5617], ["Si", 0.4995, 0.8344, 0.5614], ["Si", 0.4998, 0.3337, 0.5619], ["Si", 0.6669, 0.6676, 0.5614], ["Si", 0.8333, 0.0006, 0.5619], ["Si", 0.6664, 0.1673, 0.5617], ["Si", 0.8326, 0.4997, 0.5619], ["Si", 0.0003, 0.8341, 0.5618], ["Si", 0.0002, 0.333, 0.5617], ["C", 0.1667, 0.5, 0.5476], ["C", 0.3333, 0.8333, 0.5476], ["C", 0.1667, 1.0, 0.5476], ["C", 0.3333, 0.3333, 0.5476], ["C", 0.5, 0.6667, 0.5476], ["C", 0.5, 0.1667, 0.5476], ["C", 0.6667, 0.5, 0.5476], ["C", 0.8333, 0.8333, 0.5476], ["C", 0.6667, 1.0, 0.5476], ["C", 0.8333, 0.3333, 0.5476], ["C", 0.0, 0.6667, 0.5476], ["C", 0.0, 0.1667, 0.5476], ["Si", 0.1667, 0.5, 0.5048], ["Si", 0.3333, 0.8333, 0.5048], ["Si", 0.1667, 1.0, 0.5048], ["Si", 0.3333, 0.3333, 0.5048], ["Si", 0.5, 0.6667, 0.5048], ["Si", 0.5, 0.1667, 0.5048], ["Si", 0.6667, 0.5, 0.5048], ["Si", 0.8333, 0.8333, 0.5048], ["Si", 0.6667, 1.0, 0.5048], ["Si", 0.8333, 0.3333, 0.5048], ["Si", 0.0, 0.6667, 0.5048], ["Si", 0.0, 0.1667, 0.5048], ["C", 0.1667, 0.6667, 0.4906], ["C", 0.3333, 0.0, 0.4906], ["C", 0.1667, 0.1667, 0.4906], ["C", 0.3333, 0.5, 0.4906], ["C", 0.5, 0.8333, 0.4906], ["C", 0.5, 0.3333, 0.4906], ["C", 0.6667, 0.6667, 0.4906], ["C", 0.8333, 0.0, 0.4906], ["C", 0.6667, 0.1667, 0.4906], ["C", 0.8333, 0.5, 0.4906], ["C", 0.0, 0.8333, 0.4906], ["C", 0.0, 0.3333, 0.4906], ["Si", 0.1667, 0.6667, 0.448], ["Si", 0.3333, 0.0, 0.448], ["Si", 0.1667, 0.1667, 0.448], ["Si", 0.3333, 0.5, 0.448], ["Si", 0.5, 0.8333, 0.448], ["Si", 0.5, 0.3333, 0.448], ["Si", 0.6667, 0.6667, 0.448], ["Si", 0.8333, 0.0, 0.448], ["Si", 0.6667, 0.1667, 0.448], ["Si", 0.8333, 0.5, 0.448], ["Si", 0.0, 0.8333, 0.448], ["Si", 0.0, 0.3333, 0.448], ["C", 1.0, 0.5, 0.4339], ["C", 0.1667, 0.8333, 0.4339], ["C", 0.0, 0.0, 0.4339], ["C", 0.1667, 0.3333, 0.4339], ["C", 0.3333, 0.6667, 0.4339], ["C", 0.3333, 0.1667, 0.4339], ["C", 0.5, 0.5, 0.4339], ["C", 0.6667, 0.8333, 0.4339], ["C", 0.5, 1.0, 0.4339], ["C", 0.6667, 0.3333, 0.4339], ["C", 0.8333, 0.6667, 0.4339], ["C", 0.8333, 0.1667, 0.4339], ["Si", 1.0, 0.5, 0.3912], ["Si", 0.1667, 0.8333, 0.3912], ["Si", 0.0, 0.0, 0.3912], ["Si", 0.1667, 0.3333, 0.3912], ["Si", 0.3333, 0.6667, 0.3912], ["Si", 0.3333, 0.1667, 0.3912], ["Si", 0.5, 0.5, 0.3912], ["Si", 0.6667, 0.8333, 0.3912], ["Si", 0.5, 1.0, 0.3912], ["Si", 0.6667, 0.3333, 0.3912], ["Si", 0.8333, 0.6667, 0.3912], ["Si", 0.8333, 0.1667, 0.3912], ["C", 0.1667, 0.6667, 0.3769], ["C", 0.3333, 0.0, 0.3769], ["C", 0.1667, 0.1667, 0.3769], ["C", 0.3333, 0.5, 0.3769], ["C", 0.5, 0.8333, 0.3769], ["C", 0.5, 0.3333, 0.3769], ["C", 0.6667, 0.6667, 0.3769], ["C", 0.8333, 0.0, 0.3769], ["C", 0.6667, 0.1667, 0.3769], ["C", 0.8333, 0.5, 0.3769], ["C", 0.0, 0.8333, 0.3769], ["C", 0.0, 0.3333, 0.3769], ["H", 0.1667, 0.6667, 0.3528], ["H", 0.3333, 0.0, 0.3528], ["H", 0.1667, 0.1667, 0.3528], ["H", 0.3333, 0.5, 0.3528], ["H", 0.5, 0.8333, 0.3528], ["H", 0.5, 0.3333, 0.3528], ["H", 0.6667, 0.6667, 0.3528], ["H", 0.8333, 0.0, 0.3528], ["H", 0.6667, 0.1667, 0.3528], ["H", 0.8333, 0.5, 0.3528], ["H", 0.0, 0.8333, 0.3528], ["H", 0.0, 0.3333, 0.3528], ["Si", 0.0047, 0.501, 0.0003], ["Si", 0.1754, 0.8349, 0.9997], ["Si", 0.0019, 0.0021, 0.9997], ["Si", 0.166, 0.3333, 0.9999], ["Si", 0.3366, 0.6663, 0.0016], ["Si", 0.3359, 0.1668, 0.9989], ["Si", 0.4926, 0.4911, 0.9994], ["Si", 0.6703, 0.8367, 1.0], ["Si", 0.5082, 0.0028, 0.0002], ["Si", 0.6728, 0.3355, 0.999], ["Si", 0.8392, 0.6661, 0.9998], ["Si", 0.8364, 0.171, 0.0005], ["C", 0.1696, 0.6678, 0.0145], ["C", 0.3379, 0.0014, 0.0137], ["C", 0.1694, 0.167, 0.0137], ["C", 0.3335, 0.4988, 0.0148], ["C", 0.5033, 0.8338, 0.0144], ["C", 0.5031, 0.3315, 0.0134], ["C", 0.6673, 0.6641, 0.0122], ["C", 0.8361, 0.0018, 0.0145], ["C", 0.67, 0.1701, 0.0146], ["C", 0.8376, 0.5008, 0.0141], ["C", 0.0054, 0.8347, 0.0131], ["C", 0.0026, 0.3359, 0.0148], ["Si", 0.1669, 0.6669, 0.057], ["Si", 0.3339, 0.0004, 0.0565], ["Si", 0.1671, 0.1667, 0.0565], ["Si", 0.3333, 0.4996, 0.057], ["Si", 0.5008, 0.8336, 0.0569], ["Si", 0.5005, 0.3327, 0.0564], ["Si", 0.6665, 0.666, 0.056], ["Si", 0.8339, 0.0004, 0.0568], ["Si", 0.6671, 0.1676, 0.0569], ["Si", 0.8338, 0.4998, 0.0568], ["Si", 0.0011, 0.8337, 0.0564], ["Si", 0.0004, 0.3339, 0.057], ["C", 0.1667, 0.5, 0.0709], ["C", 0.3333, 0.8333, 0.0709], ["C", 0.1667, 1.0, 0.0709], ["C", 0.3333, 0.3333, 0.0709], ["C", 0.5, 0.6667, 0.0709], ["C", 0.5, 0.1667, 0.0709], ["C", 0.6667, 0.5, 0.0709], ["C", 0.8333, 0.8333, 0.0709], ["C", 0.6667, 1.0, 0.0709], ["C", 0.8333, 0.3333, 0.0709], ["C", 0.0, 0.6667, 0.0709], ["C", 0.0, 0.1667, 0.0709], ["Si", 0.1667, 0.5, 0.1136], ["Si", 0.3333, 0.8333, 0.1136], ["Si", 0.1667, 1.0, 0.1136], ["Si", 0.3333, 0.3333, 0.1136], ["Si", 0.5, 0.6667, 0.1136], ["Si", 0.5, 0.1667, 0.1136], ["Si", 0.6667, 0.5, 0.1136], ["Si", 0.8333, 0.8333, 0.1136], ["Si", 0.6667, 1.0, 0.1136], ["Si", 0.8333, 0.3333, 0.1136], ["Si", 0.0, 0.6667, 0.1136], ["Si", 0.0, 0.1667, 0.1136], ["C", 0.1667, 0.6667, 0.1279], ["C", 0.3333, 0.0, 0.1279], ["C", 0.1667, 0.1667, 0.1279], ["C", 0.3333, 0.5, 0.1279], ["C", 0.5, 0.8333, 0.1279], ["C", 0.5, 0.3333, 0.1279], ["C", 0.6667, 0.6667, 0.1279], ["C", 0.8333, 0.0, 0.1279], ["C", 0.6667, 0.1667, 0.1279], ["C", 0.8333, 0.5, 0.1279], ["C", 0.0, 0.8333, 0.1279], ["C", 0.0, 0.3333, 0.1279], ["Si", 0.1667, 0.6667, 0.1705], ["Si", 0.3333, 0.0, 0.1705], ["Si", 0.1667, 0.1667, 0.1705], ["Si", 0.3333, 0.5, 0.1705], ["Si", 0.5, 0.8333, 0.1705], ["Si", 0.5, 0.3333, 0.1705], ["Si", 0.6667, 0.6667, 0.1705], ["Si", 0.8333, 0.0, 0.1705], ["Si", 0.6667, 0.1667, 0.1705], ["Si", 0.8333, 0.5, 0.1705], ["Si", 0.0, 0.8333, 0.1705], ["Si", 0.0, 0.3333, 0.1705], ["C", 1.0, 0.5, 0.1846], ["C", 0.1667, 0.8333, 0.1846], ["C", 0.0, 0.0, 0.1846], ["C", 0.1667, 0.3333, 0.1846], ["C", 0.3333, 0.6667, 0.1846], ["C", 0.3333, 0.1667, 0.1846], ["C", 0.5, 0.5, 0.1846], ["C", 0.6667, 0.8333, 0.1846], ["C", 0.5, 1.0, 0.1846], ["C", 0.6667, 0.3333, 0.1846], ["C", 0.8333, 0.6667, 0.1846], ["C", 0.8333, 0.1667, 0.1846], ["Si", 1.0, 0.5, 0.2273], ["Si", 0.1667, 0.8333, 0.2273], ["Si", 0.0, 0.0, 0.2273], ["Si", 0.1667, 0.3333, 0.2273], ["Si", 0.3333, 0.6667, 0.2273], ["Si", 0.3333, 0.1667, 0.2273], ["Si", 0.5, 0.5, 0.2273], ["Si", 0.6667, 0.8333, 0.2273], ["Si", 0.5, 1.0, 0.2273], ["Si", 0.6667, 0.3333, 0.2273], ["Si", 0.8333, 0.6667, 0.2273], ["Si", 0.8333, 0.1667, 0.2273], ["C", 0.1667, 0.6667, 0.2415], ["C", 0.3333, 0.0, 0.2415], ["C", 0.1667, 0.1667, 0.2415], ["C", 0.3333, 0.5, 0.2415], ["C", 0.5, 0.8333, 0.2415], ["C", 0.5, 0.3333, 0.2415], ["C", 0.6667, 0.6667, 0.2415], ["C", 0.8333, 0.0, 0.2415], ["C", 0.6667, 0.1667, 0.2415], ["C", 0.8333, 0.5, 0.2415], ["C", 0.0, 0.8333, 0.2415], ["C", 0.0, 0.3333, 0.2415], ["H", 0.1667, 0.6667, 0.2657], ["H", 0.3333, 0.0, 0.2657], ["H", 0.1667, 0.1667, 0.2657], ["H", 0.3333, 0.5, 0.2657], ["H", 0.5, 0.8333, 0.2657], ["H", 0.5, 0.3333, 0.2657], ["H", 0.6667, 0.6667, 0.2657], ["H", 0.8333, 0.0, 0.2657], ["H", 0.6667, 0.1667, 0.2657], ["H", 0.8333, 0.5, 0.2657], ["H", 0.0, 0.8333, 0.2657], ["H", 0.0, 0.3333, 0.2657], ["Ho", 0.1072, 0.0685, 0.8678], ["Ho", 0.7858, 0.818, 0.683], ["O", 0.5207, 0.1766, 0.7107], ["O", 0.8148, 0.6485, 0.7126], ["O", 0.0268, 0.1675, 0.9067], ["O", 0.702, 0.9364, 0.796], ["O", 0.8379, 0.677, 0.6546], ["Ho", 0.5997, 0.691, 0.7952], ["O", 0.8479, 0.6622, 0.9623], ["O", 0.926, 0.1436, 0.8457], ["O", 0.4702, 0.471, 0.9628], ["O", 0.5188, 0.0076, 0.9639], ["O", 0.5406, 0.635, 0.8999], ["O", 0.5242, 0.0259, 0.6566], ["O", 0.4166, 0.7991, 0.7197], ["O", 0.651, 0.3235, 0.6567], ["O", 0.1957, 0.4835, 0.8388], ["O", 0.1076, 0.8284, 0.7206], ["Ta", 0.9073, 0.7882, 0.7447], ["Ho", 0.3805, 0.0029, 0.8197], ["O", 0.293, 0.1273, 0.8372], ["Ho", 0.2571, 0.3806, 0.7498], ["Ho", 0.4009, 0.663, 0.872], ["O", 0.8365, 0.1785, 0.9645], ["O", 0.6586, 0.8652, 0.8579], ["Ho", 0.0052, 0.3197, 0.6877], ["O", 0.1613, 0.3319, 0.9637], ["Ho", 0.254, 0.2807, 0.9284], ["O", 0.397, 0.5125, 0.7109], ["O", 0.9349, 0.6421, 0.7676], ["O", 0.8387, 0.8403, 0.9081], ["O", 0.3191, 0.2403, 0.7787], ["Ho", 0.3796, 0.0166, 0.9329], ["Ta", 0.9684, 0.7501, 0.8117], ["O", 0.1816, 0.8117, 0.7993], ["O", 0.9963, 0.5833, 0.827], ["O", 0.8126, 0.2261, 0.776], ["Ho", 0.1607, 0.0185, 0.6884], ["Ho", 0.3434, 0.3643, 0.8273], ["O", 0.9834, 0.8964, 0.7837], ["O", 0.3357, 0.1643, 0.9616], ["Ho", 0.0408, 0.338, 0.8773], ["O", 0.3381, 0.6798, 0.6543], ["Ho", 0.8367, 0.0683, 0.7521], ["O", 0.3328, 0.8063, 0.9095], ["O", 0.5132, 0.5771, 0.8414], ["O", 0.3092, 0.2194, 0.7201], ["Ta", 0.6607, 0.1642, 0.6855], ["Ho", 0.4842, 0.3604, 0.6846], ["Ho", 0.9815, 0.6333, 0.6851], ["O", 0.0123, 0.5133, 0.9625], ["Ta", 0.1986, 0.6486, 0.933], ["O", 0.8608, 0.3389, 0.9057], ["Ho", 0.7258, 0.6863, 0.8689], ["O", 0.604, 0.3614, 0.7587], ["O", 0.823, 0.1829, 0.6554], ["O", 0.7367, 0.53, 0.9072], ["O", 0.7282, 0.7788, 0.7515], ["O", 0.3309, 0.1751, 0.6565], ["Ta", 0.429, 0.1983, 0.7515], ["O", 0.6755, 0.842, 0.963], ["Ta", 0.3422, 0.6415, 0.695], ["O", 0.0381, 0.2592, 0.7333], ["O", 0.7653, 0.6503, 0.8162], ["O", 0.2468, 0.3116, 0.8733], ["Ho", 0.2438, 0.7896, 0.75], ["O", 0.6027, 0.0959, 0.8376], ["O", 0.985, 0.8386, 0.8494], ["O", 0.6965, 0.354, 0.9616], ["O", 0.9864, 0.9897, 0.6566], ["O", 0.9948, 0.9972, 0.9625], ["O", 0.0028, 0.4915, 0.6541], ["O", 0.1506, 0.8349, 0.6576], ["O", 0.4027, 0.0227, 0.7681], ["O", 0.209, 0.5166, 0.9069], ["Ho", 0.827, 0.403, 0.7546], ["Ta", 0.7301, 0.0273, 0.8333], ["O", 0.5106, 0.5204, 0.6543], ["O", 0.1695, 0.3382, 0.6565], ["O", 0.2045, 0.0342, 0.9083], ["Ta", 0.1806, 0.6217, 0.8142], ["Ho", 0.646, 0.647, 0.9397], ["Ho", 0.0167, 0.8443, 0.9311], ["O", 0.9561, 0.9568, 0.7185], ["O", 0.8252, 0.3582, 0.7053], ["O", 0.3246, 0.6616, 0.9646], ["O", 0.1918, 0.8352, 0.9615], ["Ho", 0.8373, 0.0327, 0.9336], ["O", 0.1775, 0.5777, 0.7733], ["O", 0.6472, 0.8364, 0.654], ["O", 0.3916, 0.5157, 0.7862], ["Ta", 0.8401, 0.4645, 0.9305], ["O", 0.7271, 0.0645, 0.7096], ["O", 0.025, 0.6442, 0.9156], ["O", 0.1511, 0.5662, 0.7079], ["O", 0.3556, 0.7751, 0.8322]]}, "structure_after_r2scan": {"lattice_angstrom": [[9.228, 5.328, 0.0], [-9.228, 5.328, 0.0], [0.0, 0.0, 44.31]], "sites_fractional": [["Si", 0.999, 0.4974, 0.6176], ["Si", 0.1639, 0.8341, 0.6202], ["Si", 0.9962, 0.999, 0.6194], ["Si", 0.1679, 0.3359, 0.6198], ["Si", 0.3321, 0.6698, 0.6175], ["Si", 0.3306, 0.1677, 0.6193], ["Si", 0.5023, 0.5077, 0.6186], ["Si", 0.6605, 0.8357, 0.618], ["Si", 0.5013, 0.0049, 0.6195], ["Si", 0.6636, 0.335, 0.6193], ["Si", 0.8346, 0.668, 0.6166], ["Si", 0.8305, 0.17, 0.6187], ["C", 0.1645, 0.6681, 0.6048], ["C", 0.3326, 0.0013, 0.6059], ["C", 0.1642, 0.1667, 0.6055], ["C", 0.333, 0.5028, 0.6047], ["C", 0.4966, 0.8371, 0.604], ["C", 0.4978, 0.3357, 0.6053], ["C", 0.6679, 0.6712, 0.6039], ["C", 0.8314, 0.0026, 0.6053], ["C", 0.6655, 0.1699, 0.6044], ["C", 0.8314, 0.4988, 0.6043], ["C", 0.0004, 0.8361, 0.6041], ["C", 0.0, 0.3321, 0.6043], ["Si", 0.1662, 0.6672, 0.5619], ["Si", 0.3331, 0.9999, 0.5624], ["Si", 0.1659, 0.1664, 0.5622], ["Si", 0.333, 0.5001, 0.5619], ["Si", 0.4993, 0.8343, 0.5616], ["Si", 0.4995, 0.3336, 0.5621], ["Si", 0.6667, 0.6675, 0.5615], ["Si", 0.8334, 0.0006, 0.5621], ["Si", 0.6664, 0.1673, 0.5618], ["Si", 0.8325, 0.4991, 0.5616], ["Si", 0.0005, 0.8342, 0.5617], ["Si", 0.0001, 0.3326, 0.5618], ["C", 0.1667, 0.5, 0.5476], ["C", 0.3333, 0.8333, 0.5476], ["C", 0.1667, 1.0, 0.5476], ["C", 0.3333, 0.3333, 0.5476], ["C", 0.5, 0.6667, 0.5476], ["C", 0.5, 0.1667, 0.5476], ["C", 0.6667, 0.5, 0.5476], ["C", 0.8333, 0.8333, 0.5476], ["C", 0.6667, 1.0, 0.5476], ["C", 0.8333, 0.3333, 0.5476], ["C", 0.0, 0.6667, 0.5476], ["C", 0.0, 0.1667, 0.5476], ["Si", 0.1667, 0.5, 0.5048], ["Si", 0.3333, 0.8333, 0.5048], ["Si", 0.1667, 1.0, 0.5048], ["Si", 0.3333, 0.3333, 0.5048], ["Si", 0.5, 0.6667, 0.5048], ["Si", 0.5, 0.1667, 0.5048], ["Si", 0.6667, 0.5, 0.5048], ["Si", 0.8333, 0.8333, 0.5048], ["Si", 0.6667, 1.0, 0.5048], ["Si", 0.8333, 0.3333, 0.5048], ["Si", 0.0, 0.6667, 0.5048], ["Si", 0.0, 0.1667, 0.5048], ["C", 0.1667, 0.6667, 0.4906], ["C", 0.3333, 0.0, 0.4906], ["C", 0.1667, 0.1667, 0.4906], ["C", 0.3333, 0.5, 0.4906], ["C", 0.5, 0.8333, 0.4906], ["C", 0.5, 0.3333, 0.4906], ["C", 0.6667, 0.6667, 0.4906], ["C", 0.8333, 0.0, 0.4906], ["C", 0.6667, 0.1667, 0.4906], ["C", 0.8333, 0.5, 0.4906], ["C", 0.0, 0.8333, 0.4906], ["C", 0.0, 0.3333, 0.4906], ["Si", 0.1667, 0.6667, 0.448], ["Si", 0.3333, 0.0, 0.448], ["Si", 0.1667, 0.1667, 0.448], ["Si", 0.3333, 0.5, 0.448], ["Si", 0.5, 0.8333, 0.448], ["Si", 0.5, 0.3333, 0.448], ["Si", 0.6667, 0.6667, 0.448], ["Si", 0.8333, 0.0, 0.448], ["Si", 0.6667, 0.1667, 0.448], ["Si", 0.8333, 0.5, 0.448], ["Si", 0.0, 0.8333, 0.448], ["Si", 0.0, 0.3333, 0.448], ["C", 1.0, 0.5, 0.4339], ["C", 0.1667, 0.8333, 0.4339], ["C", 0.0, 0.0, 0.4339], ["C", 0.1667, 0.3333, 0.4339], ["C", 0.3333, 0.6667, 0.4339], ["C", 0.3333, 0.1667, 0.4339], ["C", 0.5, 0.5, 0.4339], ["C", 0.6667, 0.8333, 0.4339], ["C", 0.5, 1.0, 0.4339], ["C", 0.6667, 0.3333, 0.4339], ["C", 0.8333, 0.6667, 0.4339], ["C", 0.8333, 0.1667, 0.4339], ["Si", 1.0, 0.5, 0.3912], ["Si", 0.1667, 0.8333, 0.3912], ["Si", 0.0, 0.0, 0.3912], ["Si", 0.1667, 0.3333, 0.3912], ["Si", 0.3333, 0.6667, 0.3912], ["Si", 0.3333, 0.1667, 0.3912], ["Si", 0.5, 0.5, 0.3912], ["Si", 0.6667, 0.8333, 0.3912], ["Si", 0.5, 1.0, 0.3912], ["Si", 0.6667, 0.3333, 0.3912], ["Si", 0.8333, 0.6667, 0.3912], ["Si", 0.8333, 0.1667, 0.3912], ["C", 0.1667, 0.6667, 0.3769], ["C", 0.3333, 0.0, 0.3769], ["C", 0.1667, 0.1667, 0.3769], ["C", 0.3333, 0.5, 0.3769], ["C", 0.5, 0.8333, 0.3769], ["C", 0.5, 0.3333, 0.3769], ["C", 0.6667, 0.6667, 0.3769], ["C", 0.8333, 0.0, 0.3769], ["C", 0.6667, 0.1667, 0.3769], ["C", 0.8333, 0.5, 0.3769], ["C", 0.0, 0.8333, 0.3769], ["C", 0.0, 0.3333, 0.3769], ["H", 0.1667, 0.6667, 0.3528], ["H", 0.3333, 0.0, 0.3528], ["H", 0.1667, 0.1667, 0.3528], ["H", 0.3333, 0.5, 0.3528], ["H", 0.5, 0.8333, 0.3528], ["H", 0.5, 0.3333, 0.3528], ["H", 0.6667, 0.6667, 0.3528], ["H", 0.8333, 0.0, 0.3528], ["H", 0.6667, 0.1667, 0.3528], ["H", 0.8333, 0.5, 0.3528], ["H", 0.0, 0.8333, 0.3528], ["H", 0.0, 0.3333, 0.3528], ["Si", 0.0009, 0.4979, 0.0004], ["Si", 0.1724, 0.832, 0.9998], ["Si", 0.9997, 0.0011, 0.9992], ["Si", 0.1646, 0.3322, 0.9997], ["Si", 0.3335, 0.6636, 0.0013], ["Si", 0.3336, 0.1638, 0.9989], ["Si", 0.4914, 0.4901, 0.9996], ["Si", 0.6681, 0.8319, 0.0001], ["Si", 0.5059, 0.0003, 0.9997], ["Si", 0.6701, 0.3332, 0.9992], ["Si", 0.8339, 0.663, 0.9999], ["Si", 0.8343, 0.1677, 0.0001], ["C", 0.1669, 0.6652, 0.0144], ["C", 0.3359, 0.9987, 0.0135], ["C", 0.1675, 0.1652, 0.0135], ["C", 0.3318, 0.4975, 0.0147], ["C", 0.5014, 0.8315, 0.0139], ["C", 0.5007, 0.3293, 0.0133], ["C", 0.6649, 0.6615, 0.013], ["C", 0.8339, 0.9991, 0.0142], ["C", 0.6681, 0.1676, 0.0142], ["C", 0.8349, 0.499, 0.0141], ["C", 0.0024, 0.8328, 0.0124], ["C", 0.0001, 0.3332, 0.0145], ["Si", 0.1664, 0.6663, 0.057], ["Si", 0.3338, 1.0, 0.0564], ["Si", 0.1667, 0.1663, 0.0563], ["Si", 0.333, 0.4994, 0.0569], ["Si", 0.5004, 0.8331, 0.0567], ["Si", 0.5001, 0.3322, 0.0563], ["Si", 0.666, 0.6654, 0.0563], ["Si", 0.8336, 0.0, 0.0566], ["Si", 0.6668, 0.1671, 0.0566], ["Si", 0.8334, 0.4995, 0.0568], ["Si", 0.0006, 0.8335, 0.0562], ["Si", 1.0, 0.3334, 0.0568], ["C", 0.1667, 0.5, 0.0709], ["C", 0.3333, 0.8333, 0.0709], ["C", 0.1667, 1.0, 0.0709], ["C", 0.3333, 0.3333, 0.0709], ["C", 0.5, 0.6667, 0.0709], ["C", 0.5, 0.1667, 0.0709], ["C", 0.6667, 0.5, 0.0709], ["C", 0.8333, 0.8333, 0.0709], ["C", 0.6667, 1.0, 0.0709], ["C", 0.8333, 0.3333, 0.0709], ["C", 0.0, 0.6667, 0.0709], ["C", 0.0, 0.1667, 0.0709], ["Si", 0.1667, 0.5, 0.1136], ["Si", 0.3333, 0.8333, 0.1136], ["Si", 0.1667, 1.0, 0.1136], ["Si", 0.3333, 0.3333, 0.1136], ["Si", 0.5, 0.6667, 0.1136], ["Si", 0.5, 0.1667, 0.1136], ["Si", 0.6667, 0.5, 0.1136], ["Si", 0.8333, 0.8333, 0.1136], ["Si", 0.6667, 1.0, 0.1136], ["Si", 0.8333, 0.3333, 0.1136], ["Si", 0.0, 0.6667, 0.1136], ["Si", 0.0, 0.1667, 0.1136], ["C", 0.1667, 0.6667, 0.1279], ["C", 0.3333, 0.0, 0.1279], ["C", 0.1667, 0.1667, 0.1279], ["C", 0.3333, 0.5, 0.1279], ["C", 0.5, 0.8333, 0.1279], ["C", 0.5, 0.3333, 0.1279], ["C", 0.6667, 0.6667, 0.1279], ["C", 0.8333, 0.0, 0.1279], ["C", 0.6667, 0.1667, 0.1279], ["C", 0.8333, 0.5, 0.1279], ["C", 0.0, 0.8333, 0.1279], ["C", 0.0, 0.3333, 0.1279], ["Si", 0.1667, 0.6667, 0.1705], ["Si", 0.3333, 0.0, 0.1705], ["Si", 0.1667, 0.1667, 0.1705], ["Si", 0.3333, 0.5, 0.1705], ["Si", 0.5, 0.8333, 0.1705], ["Si", 0.5, 0.3333, 0.1705], ["Si", 0.6667, 0.6667, 0.1705], ["Si", 0.8333, 0.0, 0.1705], ["Si", 0.6667, 0.1667, 0.1705], ["Si", 0.8333, 0.5, 0.1705], ["Si", 0.0, 0.8333, 0.1705], ["Si", 0.0, 0.3333, 0.1705], ["C", 1.0, 0.5, 0.1846], ["C", 0.1667, 0.8333, 0.1846], ["C", 0.0, 0.0, 0.1846], ["C", 0.1667, 0.3333, 0.1846], ["C", 0.3333, 0.6667, 0.1846], ["C", 0.3333, 0.1667, 0.1846], ["C", 0.5, 0.5, 0.1846], ["C", 0.6667, 0.8333, 0.1846], ["C", 0.5, 1.0, 0.1846], ["C", 0.6667, 0.3333, 0.1846], ["C", 0.8333, 0.6667, 0.1846], ["C", 0.8333, 0.1667, 0.1846], ["Si", 1.0, 0.5, 0.2273], ["Si", 0.1667, 0.8333, 0.2273], ["Si", 0.0, 0.0, 0.2273], ["Si", 0.1667, 0.3333, 0.2273], ["Si", 0.3333, 0.6667, 0.2273], ["Si", 0.3333, 0.1667, 0.2273], ["Si", 0.5, 0.5, 0.2273], ["Si", 0.6667, 0.8333, 0.2273], ["Si", 0.5, 1.0, 0.2273], ["Si", 0.6667, 0.3333, 0.2273], ["Si", 0.8333, 0.6667, 0.2273], ["Si", 0.8333, 0.1667, 0.2273], ["C", 0.1667, 0.6667, 0.2415], ["C", 0.3333, 0.0, 0.2415], ["C", 0.1667, 0.1667, 0.2415], ["C", 0.3333, 0.5, 0.2415], ["C", 0.5, 0.8333, 0.2415], ["C", 0.5, 0.3333, 0.2415], ["C", 0.6667, 0.6667, 0.2415], ["C", 0.8333, 0.0, 0.2415], ["C", 0.6667, 0.1667, 0.2415], ["C", 0.8333, 0.5, 0.2415], ["C", 0.0, 0.8333, 0.2415], ["C", 0.0, 0.3333, 0.2415], ["H", 0.1667, 0.6667, 0.2657], ["H", 0.3333, 0.0, 0.2657], ["H", 0.1667, 0.1667, 0.2657], ["H", 0.3333, 0.5, 0.2657], ["H", 0.5, 0.8333, 0.2657], ["H", 0.5, 0.3333, 0.2657], ["H", 0.6667, 0.6667, 0.2657], ["H", 0.8333, 0.0, 0.2657], ["H", 0.6667, 0.1667, 0.2657], ["H", 0.8333, 0.5, 0.2657], ["H", 0.0, 0.8333, 0.2657], ["H", 0.0, 0.3333, 0.2657], ["Ho", 0.0789, 0.0393, 0.8686], ["Ho", 0.7831, 0.7995, 0.6799], ["O", 0.5173, 0.1875, 0.7097], ["O", 0.7688, 0.6188, 0.7098], ["O", 0.0056, 0.1518, 0.9071], ["O", 0.6665, 0.9155, 0.786], ["O", 0.8431, 0.669, 0.6534], ["Ho", 0.5778, 0.6901, 0.8028], ["O", 0.8353, 0.6573, 0.9621], ["O", 0.9169, 0.1337, 0.8452], ["O", 0.4709, 0.4716, 0.9631], ["O", 0.513, 0.0021, 0.9632], ["O", 0.56, 0.6891, 0.8988], ["O", 0.5226, 0.028, 0.6569], ["O", 0.3849, 0.7872, 0.7216], ["O", 0.6525, 0.328, 0.6573], ["O", 0.1793, 0.4604, 0.8424], ["O", 0.0695, 0.7973, 0.7174], ["Ta", 0.8597, 0.7368, 0.7454], ["Ho", 0.3554, 0.973, 0.8189], ["O", 0.2685, 0.1017, 0.8362], ["Ho", 0.2419, 0.3774, 0.7521], ["Ho", 0.3767, 0.6412, 0.8737], ["O", 0.8344, 0.1695, 0.964], ["O", 0.6869, 0.8541, 0.841], ["Ho", 0.0034, 0.3164, 0.6868], ["O", 0.16, 0.3319, 0.9636], ["Ho", 0.2187, 0.2399, 0.9294], ["O", 0.3738, 0.5013, 0.7129], ["O", 0.9168, 0.5999, 0.7622], ["O", 0.8589, 0.8519, 0.9029], ["O", 0.3578, 0.2845, 0.779], ["Ho", 0.3658, 0.002, 0.9332], ["Ta", 0.9509, 0.7015, 0.8119], ["O", 0.1762, 0.7699, 0.7982], ["O", 0.9884, 0.5388, 0.8209], ["O", 0.8352, 0.1871, 0.7875], ["Ho", 0.1567, 0.9988, 0.6877], ["Ho", 0.3232, 0.3435, 0.8316], ["O", 0.9728, 0.8465, 0.7818], ["O", 0.3287, 0.1536, 0.9615], ["Ho", 0.0195, 0.3171, 0.878], ["O", 0.3347, 0.6796, 0.6548], ["Ho", 0.8193, 0.0371, 0.7489], ["O", 0.3177, 0.7937, 0.9089], ["O", 0.4942, 0.5497, 0.8457], ["O", 0.2984, 0.2089, 0.7219], ["Ta", 0.6556, 0.168, 0.6855], ["Ho", 0.4649, 0.3518, 0.6852], ["Ho", 0.9441, 0.5957, 0.6869], ["O", 0.0046, 0.509, 0.9624], ["Ta", 0.187, 0.6367, 0.9333], ["O", 0.8468, 0.3342, 0.9051], ["Ho", 0.7241, 0.6938, 0.8673], ["O", 0.629, 0.3041, 0.7628], ["O", 0.8211, 0.1803, 0.6563], ["O", 0.7236, 0.5269, 0.9074], ["O", 0.6846, 0.7023, 0.7594], ["O", 0.3244, 0.1677, 0.657], ["Ta", 0.4364, 0.1974, 0.7529], ["O", 0.6758, 0.83, 0.963], ["Ta", 0.3281, 0.6361, 0.6955], ["O", 0.0144, 0.2538, 0.7354], ["O", 0.7517, 0.6247, 0.8175], ["O", 0.2299, 0.2836, 0.876], ["Ho", 0.1957, 0.7565, 0.7488], ["O", 0.5867, 0.0682, 0.8321], ["O", 0.992, 0.809, 0.8471], ["O", 0.6918, 0.3501, 0.9617], ["O", 0.9867, 0.9848, 0.6574], ["O", 0.993, 0.9988, 0.9615], ["O", 0.996, 0.4839, 0.6541], ["O", 0.1545, 0.836, 0.6573], ["O", 0.3617, 0.0093, 0.7679], ["O", 0.1941, 0.5034, 0.9069], ["Ho", 0.8693, 0.3736, 0.7585], ["Ta", 0.7392, 0.0424, 0.8211], ["O", 0.5119, 0.5207, 0.6552], ["O", 0.1699, 0.3381, 0.6568], ["O", 0.1885, 0.0188, 0.9087], ["Ta", 0.1905, 0.5863, 0.8102], ["Ho", 0.6331, 0.6363, 0.9381], ["Ho", 0.006, 0.834, 0.9323], ["O", 0.9039, 0.9165, 0.7219], ["O", 0.8283, 0.356, 0.7067], ["O", 0.3185, 0.6565, 0.9641], ["O", 0.1856, 0.829, 0.9613], ["Ho", 0.8192, 0.0171, 0.9337], ["O", 0.1288, 0.5285, 0.7679], ["O", 0.6467, 0.8367, 0.6543], ["O", 0.3373, 0.5254, 0.7929], ["Ta", 0.8298, 0.4611, 0.9302], ["O", 0.7069, 0.064, 0.7121], ["O", 0.0144, 0.6374, 0.9159], ["O", 0.134, 0.5539, 0.7062], ["O", 0.3537, 0.7457, 0.831]]}, "definitions": "The barrier for holes is the channel's valence edge less the insulator's, and that for electrons is the insulator's conduction edge less the channel's. By our own rule, the glass's valence edge passes over one filled level for every 20 anions, which in oxides usually puts it 0.2 to 0.7 eV under the highest, and with nitrogen can put it further. Its conduction edge passes over up to as many empty levels that are spread over fewer than ten atoms.", "run_times": ["r²SCAN and HSE06 on the channel's crystal in our DFT code (8 atoms): 8 s on 16 vCPUs (Intel Xeon).", "melt, quench and vibrations of the glass with PET-MAD, 6 runs (95 atoms): 1,827 to 1,907 s each on 4 vCPUs (AMD EPYC).", "r²SCAN relaxation of the glass in our DFT code, 6 runs (95 atoms): 103 to 598 s each on 16 vCPUs (AMD EPYC).", "levels of the glass in our DFT code, once with HSE06 and twice with dielectric-dependent PBE0, 6 runs (95 atoms): 207 to 459 s each on 16 vCPUs (AMD EPYC, Intel Xeon).", "melt and quench of the insulator on the channel with PET-MAD, 10 runs (264 atoms): 748 to 2,140 s each on 16 vCPUs (AMD EPYC, Intel Xeon).", "r²SCAN relaxation of the stack in our DFT code, 10 runs (360 atoms): 237 to 390 s each on 16 vCPUs (AMD EPYC, Intel Xeon)."]}